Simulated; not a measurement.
{"material": "Au₃Zn on 4H-SiC(000-1)", "family": "contacts to silicon carbide", "design": {"semiconductor": "4H-SiC", "face": "(000-1)", "contact": "Au3Zn"}, "name": "Au₃Zn on 4H-SiC(000-1)", "semiconductor": "4H-SiC", "semiconductor_face": "(000-1)", "contact": "Au3Zn", "contact_structure": "relaxed from COD 1510522", "contact_space_group": "Cmce", "spin": "none, so any magnetic order is left out", "terminating_element": null, "segregated_element": null, "method": "Periodic cells of alternating semiconductor and contact, each with two interfaces and its own orientation of the contact, which takes the strain. The learned potential PET-MAD chose each cell's endings and arrangement. Our DFT code then relaxed all but the semiconductor's middle in r²SCAN (PAW, 480 eV). A barrier joins r²SCAN's Fermi level to the bulk's HSE06 band edges through the electrostatic potential in that middle, with spin–orbit coupling in the valence edge. It is the named face's, and the interface energy is the mean of that face's and the opposite one's. The interface energy is against the bulk semiconductor and the strained contact, whose strain energy is the learned potential's, at the chemical potentials given, which are in the middle of any range that is left free, and against the pure element for any added atoms. That with no reservoir has each cell at the potentials that favour it least, of those that the two crystals allow. A relaxation has settled once its forces are under 0.12 eV/Å and the next step promises under 0.03 eV, or once they are under 0.35 eV/Å and two steps have gained under 0.03 eV.", "check_against_measurements": {"summary": "This method failed its comparison with measurements on such contacts. Against 8 published barriers of cleanly laid or reacted contacts on bare 6H-SiC, it was 0.39 eV off (root mean square), and 0.18 eV too high on average. Seven more, on oxygen-covered 3C-SiC, were 0.71 eV too low. Over all 15, the difference between two contacts was 0.51 eV off, which is worse than the 0.41 eV of predicting none, and had the right sign in only 12 of 23 pairs that differ by 0.2 eV or more. Most compounds, and interface energies, are unchecked. The calculated gaps are 0.11 to 0.14 eV under the measured ones in Hara's thesis (Kyoto University). So these values are this method's, and aren't known to be a real contact's.", "properties": {}}, "notes": ["on this polar face the barrier is rough, as the potential's slope in the semiconductor's middle is followed in a straight line to the face", "every interface is clean and at 0 K; the search lets the outer 3 to 4 Å of each crystal mix, which for a reactive metal can take up most or all of the contact, as that may be only 11 Å thick", "the search is short and can miss the lowest arrangement, and the barriers have no image lowering or band bending", "the k-mesh is shifted to leave out the zone's centre, so states at a band's very edge aren't sampled; a negative barrier means that the Fermi level lies in the band, and its size is rough", "VASP supplied the band edges' small steps from the k-mesh to the true extrema, and the spin–orbit shift", "the search could add or remove outer atoms, so the element that meets the contact needn't be the one that usually ends this face"], "caution": "Some of these results are doubtful; see the notes after them.", "electron_barrier_eV": 1.9, "hole_barrier_eV": 1.23, "hse06_band_gap_eV": 3.14, "interface_energy_J_per_m2": 1.61, "interface_energy_with_no_reservoir_J_per_m2": 1.89, "values_are": "means over the cells", "cells_without_a_result": 0, "barrier_standard_error_eV": 0.53, "barrier_standard_error_is": "from these cells' scatter", "chemical_potentials_against_the_elements_eV": {"Si": -0.36, "C": -0.36, "Au": -0.1, "Zn": -0.31}, "cells": [{"contact_face": "(110)", "contact_strains_percent": [5.2, -5.7], "area_angstrom2": 49.2, "formula": "C54Au25Si54Zn10", "electron_barrier_eV": 2.93, "hole_barrier_eV": 0.21, "interface_energy_J_per_m2": 1.59, "rough_electron_barrier_at_the_opposite_face_eV": 1.4, "k_mesh": [6, 4, 1], "largest_force_eV_per_angstrom": 0.08, "relaxation_settled": true, "thickest_mixed_layer_angstrom": 0.0, "contact_atoms": 35, "contact_atoms_over_3.6_angstrom_from_the_semiconductors": 22, "structure_from_the_learned_potential": {"lattice_angstrom": [[4.614, 2.664, 0.0], [-4.614, 7.991, 0.0], [-1.715, 4.5, 35.47]], "species": ["Au", "Zn", "Au", "Zn", "Au", "Au", "Au", "Au", "Zn", "Au", "Si", "Si", "Si", "Si", "Si", "Si", "C", "C", "C", "C", "C", "C", "Si", "Si", "Si", "Si", "Si", "Si", "C", "C", "C", "C", "C", "C", "Si", "Si", "Si", "Si", "Si", "Si", "C", "C", "C", "C", "C", "C", "Si", "Si", "Si", "Si", "Si", "Si", "C", "C", "C", "C", "C", "C", "Si", "Si", "Si", "Si", "Si", "Si", "C", "C", "C", "C", "C", "C", "Si", "Si", "Si", "Si", "Si", "Si", "C", "C", "C", "C", "C", "C", "Si", "Si", "Si", "Si", "Si", "Si", "C", "C", "C", "C", "C", "C", "Si", "Si", "Si", "Si", "Si", "Si", "C", "C", "C", "C", "C", "C", "Si", "Si", "Si", "Si", "Si", "Si", "C", "C", "C", "C", "C", "C", "Zn", "Zn", "Zn", "Au", "Au", "Au", "Au", "Au", "Au", "Au", "Au", "Zn", "Au", "Zn", "Au", "Au", "Au", "Au", "Zn", "Au", "Au", "Zn", "Au", "Au", "Au"], "cartesian_positions_angstrom": [[-0.911, 4.544, -15.307], [1.322, 6.079, -15.058], [3.468, 4.355, -14.894], [1.16, 1.454, -13.582], [-1.586, 7.77, -12.848], [-3.084, 5.326, -12.832], [-0.227, 10.191, -12.808], [-0.013, 5.459, -12.8], [-1.383, 3.269, -12.795], [1.996, 3.569, -12.635], [-1.545, 7.983, -10.431], [1.545, 7.971, -10.407], [-0.012, 10.636, -10.418], [1.541, 2.722, -10.396], [-1.528, 2.667, -10.398], [0.005, 5.339, -10.373], [1.528, 0.909, -9.837], [-0.001, 8.863, -9.779], [-1.545, 6.218, -9.763], [3.097, 3.555, -9.744], [1.545, 6.21, -9.748], [0.001, 3.565, -9.745], [-3.08, 8.887, -7.902], [-0.002, 8.876, -7.881], [-1.541, 6.22, -7.871], [3.082, 3.554, -7.859], [1.541, 6.216, -7.863], [0.001, 3.557, -7.86], [-3.082, 7.113, -7.27], [-1.542, 9.763, -7.265], [0.006, 1.779, -7.253], [-0.001, 7.104, -7.253], [1.542, 4.442, -7.246], [-1.538, 4.446, -7.247], [-1.538, 9.765, -5.359], [0.004, 1.777, -5.353], [-0.0, 7.105, -5.354], [-3.077, 7.109, -5.362], [1.539, 4.441, -5.35], [-1.539, 4.443, -5.351], [0.001, 8.881, -4.728], [1.54, 0.889, -4.725], [1.537, 6.217, -4.723], [-1.541, 6.219, -4.726], [3.078, 3.551, -4.726], [-0.0, 3.553, -4.723], [0.0, 8.879, -2.832], [1.538, 0.888, -2.832], [1.538, 6.215, -2.832], [-1.538, 6.215, -2.832], [3.076, 3.552, -2.832], [0.0, 3.552, -2.832], [-3.076, 5.327, -2.209], [-1.538, 7.991, -2.209], [-1.538, 2.664, -2.209], [0.0, 5.327, -2.209], [0.0, 0.0, -2.209], [1.538, 2.664, -2.209], [-3.076, 5.327, -0.315], [-1.538, 7.991, -0.315], [-1.538, 2.664, -0.315], [0.0, 5.327, -0.315], [0.0, 0.0, -0.315], [1.538, 2.664, -0.315], [0.0, 8.879, 0.315], [1.538, 0.888, 0.315], [1.538, 6.215, 0.315], [-1.538, 6.215, 0.315], [3.076, 3.552, 0.315], [0.0, 3.552, 0.315], [0.0, 8.879, 2.203], [1.538, 0.888, 2.203], [1.538, 6.215, 2.203], [-1.538, 6.215, 2.203], [3.076, 3.552, 2.203], [0.0, 3.552, 2.203], [-1.538, 9.767, 2.826], [0.0, 1.776, 2.826], [0.0, 7.103, 2.826], [-3.076, 7.103, 2.826], [1.538, 4.44, 2.826], [-1.538, 4.44, 2.826], [-1.539, 9.767, 4.731], [-0.0, 1.776, 4.733], [0.0, 7.103, 4.731], [-3.074, 7.103, 4.731], [1.537, 4.438, 4.732], [-1.537, 4.438, 4.732], [-0.001, 8.88, 5.348], [1.537, 0.887, 5.353], [1.537, 6.213, 5.35], [-1.537, 6.214, 5.351], [3.076, 3.55, 5.353], [-0.001, 3.55, 5.355], [-0.002, 8.879, 7.255], [1.538, 0.887, 7.264], [-1.536, 6.212, 7.261], [1.536, 6.207, 7.262], [3.076, 3.551, 7.266], [-0.002, 3.547, 7.268], [-3.079, 5.323, 7.843], [0.001, -0.002, 7.863], [-1.537, 7.988, 7.86], [-1.54, 2.662, 7.87], [1.538, 2.661, 7.867], [-0.002, 5.32, 7.869], [1.538, 7.981, 9.756], [0.004, -0.0, 9.8], [-1.536, 7.981, 9.796], [-1.538, 2.664, 9.811], [1.54, 2.664, 9.802], [-0.006, 5.315, 9.81], [0.005, 8.869, 10.332], [1.528, 6.219, 10.344], [-1.549, 6.203, 10.337], [3.082, 3.548, 10.352], [-3.065, 8.875, 10.352], [0.002, 3.544, 10.378], [1.399, 6.392, 12.302], [-1.833, 6.308, 12.296], [0.111, 3.321, 12.366], [0.129, 8.974, 12.487], [3.057, 3.599, 12.515], [1.515, 0.899, 12.504], [-0.472, 6.975, 14.289], [-1.498, 4.299, 14.213], [1.331, 4.819, 14.338], [-3.487, 7.242, 14.909], [0.927, 2.121, 14.887], [3.389, 3.394, 15.118], [-1.324, 8.923, 16.017], [-0.841, 5.884, 16.631], [1.344, 7.5, 16.456], [-0.821, 3.214, 16.998], [1.453, 4.626, 17.162], [3.863, 3.071, 17.784], [1.42, 1.974, 17.682], [-2.743, 7.293, 17.845], [-0.268, 8.3, 18.74], [1.964, 6.633, 19.037], [-0.433, 5.544, 19.318], [-0.496, 2.754, 20.02], [1.907, 3.938, 19.957]]}, "structure_relaxed_in_r2scan": {"lattice_angstrom": [[4.614, 2.664, 0.0], [-4.614, 7.991, 0.0], [-1.733, 4.485, 35.465]], "species": ["Au", "Zn", "Au", "Zn", "Au", "Au", "Au", "Au", "Zn", "Au", "Si", "Si", "Si", "Si", "Si", "Si", "C", "C", "C", "C", "C", "C", "Si", "Si", "Si", "Si", "Si", "Si", "C", "C", "C", "C", "C", "C", "Si", "Si", "Si", "Si", "Si", "Si", "C", "C", "C", "C", "C", "C", "Si", "Si", "Si", "Si", "Si", "Si", "C", "C", "C", "C", "C", "C", "Si", "Si", "Si", "Si", "Si", "Si", "C", "C", "C", "C", "C", "C", "Si", "Si", "Si", "Si", "Si", "Si", "C", "C", "C", "C", "C", "C", "Si", "Si", "Si", "Si", "Si", "Si", "C", "C", "C", "C", "C", "C", "Si", "Si", "Si", "Si", "Si", "Si", "C", "C", "C", "C", "C", "C", "Si", "Si", "Si", "Si", "Si", "Si", "C", "C", "C", "C", "C", "C", "Zn", "Zn", "Zn", "Au", "Au", "Au", "Au", "Au", "Au", "Au", "Au", "Zn", "Au", "Zn", "Au", "Au", "Au", "Au", "Zn", "Au", "Au", "Zn", "Au", "Au", "Au"], "cartesian_positions_angstrom": [[-0.937, 4.594, -15.289], [1.323, 6.069, -15.062], [3.481, 4.417, -14.882], [1.153, 1.478, -13.562], [-1.623, 7.786, -12.816], [-3.087, 5.277, -12.814], [-0.215, 10.19, -12.8], [-0.045, 5.483, -12.78], [-1.357, 3.256, -12.751], [1.972, 3.586, -12.622], [-1.547, 7.984, -10.422], [1.543, 7.962, -10.404], [-0.008, 10.63, -10.413], [1.536, 2.708, -10.396], [-1.53, 2.667, -10.391], [0.002, 5.333, -10.374], [1.528, 0.904, -9.839], [0.001, 8.859, -9.785], [-1.548, 6.216, -9.77], [3.1, 3.545, -9.759], [1.542, 6.204, -9.751], [0.004, 3.562, -9.745], [-3.079, 8.885, -7.896], [0.001, 8.871, -7.879], [-1.54, 6.217, -7.871], [3.086, 3.549, -7.862], [1.541, 6.212, -7.862], [0.002, 3.554, -7.857], [-3.08, 7.11, -7.27], [-1.538, 9.76, -7.266], [0.006, 1.776, -7.254], [0.0, 7.101, -7.253], [1.546, 4.436, -7.248], [-1.538, 4.442, -7.249], [-1.539, 9.763, -5.356], [0.003, 1.775, -5.35], [-0.0, 7.103, -5.351], [-3.077, 7.106, -5.358], [1.541, 4.439, -5.348], [-1.538, 4.441, -5.348], [0.001, 8.88, -4.733], [1.539, 0.888, -4.73], [1.538, 6.215, -4.728], [-1.54, 6.217, -4.73], [3.078, 3.549, -4.73], [0.001, 3.551, -4.729], [0.0, 8.879, -2.832], [1.538, 0.888, -2.832], [1.538, 6.215, -2.832], [-1.538, 6.215, -2.832], [3.076, 3.552, -2.832], [0.0, 3.552, -2.832], [-3.076, 5.327, -2.209], [-1.538, 7.991, -2.209], [-1.538, 2.664, -2.209], [0.0, 5.327, -2.209], [0.0, 0.0, -2.209], [1.538, 2.664, -2.209], [-3.076, 5.327, -0.315], [-1.538, 7.991, -0.315], [-1.538, 2.664, -0.315], [0.0, 5.327, -0.315], [0.0, 0.0, -0.315], [1.538, 2.664, -0.315], [0.0, 8.879, 0.315], [1.538, 0.888, 0.315], [1.538, 6.215, 0.315], [-1.538, 6.215, 0.315], [3.076, 3.552, 0.315], [0.0, 3.552, 0.315], [0.0, 8.879, 2.203], [1.538, 0.888, 2.203], [1.538, 6.215, 2.203], [-1.538, 6.215, 2.203], [3.076, 3.552, 2.203], [0.0, 3.552, 2.203], [-1.538, 9.767, 2.826], [0.0, 1.776, 2.826], [0.0, 7.103, 2.826], [-3.076, 7.103, 2.826], [1.538, 4.44, 2.826], [-1.538, 4.44, 2.826], [-1.541, 9.766, 4.726], [-0.003, 1.774, 4.728], [-0.001, 7.101, 4.726], [-3.077, 7.101, 4.726], [1.536, 4.437, 4.728], [-1.54, 4.436, 4.728], [-0.003, 8.878, 5.348], [1.536, 0.886, 5.352], [1.536, 6.211, 5.353], [-1.538, 6.213, 5.351], [3.074, 3.55, 5.355], [-0.002, 3.549, 5.354], [-0.003, 8.878, 7.242], [1.536, 0.886, 7.249], [-1.538, 6.209, 7.248], [1.531, 6.207, 7.253], [3.072, 3.551, 7.254], [-0.005, 3.547, 7.255], [-3.083, 5.325, 7.845], [-0.002, -0.003, 7.863], [-1.538, 7.989, 7.857], [-1.543, 2.662, 7.872], [1.535, 2.659, 7.866], [-0.006, 5.318, 7.873], [1.536, 7.981, 9.746], [-0.006, 0.002, 9.777], [-1.542, 7.975, 9.773], [-1.543, 2.668, 9.796], [1.532, 2.664, 9.781], [-0.009, 5.316, 9.802], [-0.002, 8.87, 10.326], [1.524, 6.221, 10.341], [-1.554, 6.204, 10.336], [3.074, 3.55, 10.339], [-3.072, 8.871, 10.34], [-0.002, 3.542, 10.381], [1.439, 6.416, 12.286], [-1.848, 6.348, 12.291], [0.115, 3.282, 12.365], [0.05, 9.004, 12.475], [2.985, 3.582, 12.484], [1.528, 0.848, 12.485], [-0.376, 6.973, 14.273], [-1.476, 4.378, 14.164], [1.418, 4.843, 14.355], [-3.452, 7.247, 14.885], [1.006, 2.151, 14.825], [3.49, 3.355, 15.071], [-1.284, 8.871, 16.033], [-0.849, 5.905, 16.629], [1.372, 7.498, 16.489], [-0.818, 3.196, 16.91], [1.42, 4.665, 17.201], [3.832, 3.093, 17.748], [1.404, 1.993, 17.646], [-2.767, 7.328, 17.836], [-0.269, 8.312, 18.759], [1.954, 6.628, 19.098], [-0.454, 5.543, 19.334], [-0.477, 2.782, 20.046], [1.933, 3.956, 19.97]]}}, {"contact_face": "(310)", "contact_strains_percent": [3.5, -5.7], "area_angstrom2": 65.5, "formula": "C64Au38Si72Zn14", "electron_barrier_eV": 1.17, "hole_barrier_eV": 1.96, "interface_energy_J_per_m2": 1.58, "rough_electron_barrier_at_the_opposite_face_eV": 1.82, "k_mesh": [6, 2, 1], "largest_force_eV_per_angstrom": 0.06, "relaxation_settled": true, "thickest_mixed_layer_angstrom": 0.0, "contact_atoms": 52, "contact_atoms_over_3.6_angstrom_from_the_semiconductors": 37, "structure_from_the_learned_potential": {"lattice_angstrom": [[4.614, 2.664, 0.0], [-6.152, 10.655, 0.0], [1.378, -0.183, 36.083]], "species": ["Au", "Au", "Zn", "Au", "Au", "Zn", "Au", "Au", "Au", "Zn", "Zn", "Au", "Au", "Au", "Si", "Si", "Si", "Si", "Si", "Si", "Si", "Si", "C", "C", "C", "C", "C", "C", "C", "C", "Si", "Si", "Si", "Si", "Si", "Si", "Si", "Si", "C", "C", "C", "C", "C", "C", "C", "C", "Si", "Si", "Si", "Si", "Si", "Si", "Si", "Si", "C", "C", "C", "C", "C", "C", "C", "C", "Si", "Si", "Si", "Si", "Si", "Si", "Si", "Si", "C", "C", "C", "C", "C", "C", "C", "C", "Si", "Si", "Si", "Si", "Si", "Si", "Si", "Si", "C", "C", "C", "C", "C", "C", "C", "C", "Si", "Si", "Si", "Si", "Si", "Si", "Si", "Si", "C", "C", "C", "C", "C", "C", "C", "C", "Si", "Si", "Si", "Si", "Si", "Si", "Si", "Si", "C", "C", "C", "C", "C", "C", "C", "C", "Si", "Si", "Si", "Si", "Si", "Si", "Si", "Si", "C", "C", "C", "C", "C", "C", "C", "C", "Si", "Si", "Si", "Si", "Si", "Si", "Si", "Si", "Au", "Au", "Au", "Au", "Au", "Au", "Zn", "Au", "Au", "Zn", "Au", "Zn", "Au", "Zn", "Au", "Au", "Au", "Au", "Zn", "Au", "Au", "Zn", "Au", "Au", "Au", "Au", "Zn", "Au", "Au", "Zn", "Au", "Au", "Au", "Au", "Zn", "Au", "Au", "Zn"], "cartesian_positions_angstrom": [[1.117, 6.789, -15.088], [-0.881, 8.849, -15.298], [-1.525, 11.344, -14.941], [-2.838, 6.963, -14.989], [-3.788, 9.846, -15.083], [3.241, 3.021, -13.978], [-0.036, 5.553, -12.81], [2.86, 5.484, -12.86], [1.029, 2.694, -12.822], [1.657, 8.017, -12.798], [-1.59, 8.033, -12.827], [0.122, 10.335, -12.802], [-2.76, 10.725, -12.706], [-5.449, 10.425, -12.778], [-0.023, 5.357, -10.399], [-1.561, 2.688, -10.447], [1.514, 2.661, -10.444], [-6.111, 10.64, -10.428], [1.537, 8.001, -10.385], [-1.532, 7.992, -10.394], [-4.594, 7.968, -10.386], [-3.049, 10.657, -10.348], [3.082, 3.545, -9.854], [-0.014, 3.563, -9.792], [1.53, 6.217, -9.757], [-3.072, 8.879, -9.746], [-1.548, 6.225, -9.736], [1.549, 0.901, -9.762], [-1.51, 11.546, -9.744], [-0.0, 8.871, -9.733], [3.076, 3.551, -7.916], [-0.007, 3.556, -7.891], [1.536, 6.217, -7.874], [-1.541, 6.22, -7.86], [-3.074, 8.88, -7.859], [1.538, 0.896, -7.872], [-1.527, 11.549, -7.859], [-0.0, 8.879, -7.856], [1.54, 4.433, -7.274], [-0.008, 1.779, -7.272], [-1.539, 4.439, -7.251], [-3.073, 12.44, -7.263], [-3.077, 7.107, -7.235], [-4.609, 9.777, -7.242], [0.001, 7.102, -7.24], [-1.538, 9.772, -7.239], [-3.075, 12.438, -5.359], [-0.004, 1.778, -5.364], [-1.538, 9.769, -5.346], [-4.612, 9.773, -5.349], [0.001, 7.102, -5.348], [-3.076, 7.105, -5.344], [1.539, 4.438, -5.366], [-1.537, 4.439, -5.355], [-1.539, 11.547, -4.721], [1.537, 0.895, -4.726], [-0.001, 8.879, -4.716], [-3.077, 8.882, -4.716], [1.54, 6.212, -4.723], [-1.538, 6.214, -4.718], [3.075, 3.555, -4.724], [0.002, 3.551, -4.726], [-1.538, 11.543, -2.832], [1.538, 0.888, -2.832], [0.0, 8.879, -2.832], [-3.076, 8.879, -2.832], [1.538, 6.215, -2.832], [-1.538, 6.215, -2.832], [3.076, 3.552, -2.832], [0.0, 3.552, -2.832], [0.0, 10.655, -2.209], [-3.076, 10.655, -2.209], [-3.076, 5.327, -2.209], [-1.538, 7.991, -2.209], [-1.538, 2.664, -2.209], [0.0, 5.327, -2.209], [0.0, 0.0, -2.209], [1.538, 2.664, -2.209], [0.0, 10.655, -0.315], [-3.076, 10.655, -0.315], [-3.076, 5.327, -0.315], [-1.538, 7.991, -0.315], [-1.538, 2.664, -0.315], [0.0, 5.327, -0.315], [0.0, 0.0, -0.315], [1.538, 2.664, -0.315], [-1.538, 11.543, 0.315], [1.538, 0.888, 0.315], [0.0, 8.879, 0.315], [-3.076, 8.879, 0.315], [1.538, 6.215, 0.315], [-1.538, 6.215, 0.315], [3.076, 3.552, 0.315], [0.0, 3.552, 0.315], [-1.538, 11.543, 2.203], [1.538, 0.888, 2.203], [0.0, 8.879, 2.203], [-3.076, 8.879, 2.203], [1.538, 6.215, 2.203], [-1.538, 6.215, 2.203], [3.076, 3.552, 2.203], [0.0, 3.552, 2.203], [-3.076, 12.431, 2.826], [0.0, 1.776, 2.826], [-1.538, 9.767, 2.826], [-4.614, 9.767, 2.826], [0.0, 7.103, 2.826], [-3.076, 7.103, 2.826], [1.538, 4.44, 2.826], [-1.538, 4.44, 2.826], [-3.071, 12.423, 4.715], [-0.005, 1.78, 4.708], [-1.543, 9.763, 4.725], [-4.616, 9.761, 4.723], [0.006, 7.102, 4.718], [-3.072, 7.114, 4.723], [1.536, 4.438, 4.711], [-1.541, 4.443, 4.715], [-1.533, 11.528, 5.375], [1.532, 0.887, 5.33], [0.007, 8.883, 5.342], [-3.083, 8.884, 5.4], [1.544, 6.208, 5.362], [-1.535, 6.219, 5.358], [3.073, 3.547, 5.33], [-0.008, 3.562, 5.35], [0.018, 8.878, 7.21], [1.516, 0.891, 7.199], [3.072, 3.535, 7.202], [-1.532, 6.225, 7.241], [-0.014, 3.562, 7.236], [1.563, 6.191, 7.25], [-1.538, 11.523, 7.272], [-3.088, 8.903, 7.313], [1.517, 2.676, 7.804], [-1.539, 13.3, 7.825], [-3.058, 5.316, 7.848], [-1.523, 8.008, 7.852], [-1.518, 2.626, 7.878], [0.001, 5.343, 7.891], [-3.113, 10.697, 7.906], [0.01, 10.621, 7.95], [1.344, 2.426, 9.666], [1.273, 7.818, 9.701], [-1.136, 8.05, 9.685], [-1.143, 2.295, 9.725], [4.291, 2.667, 9.703], [-3.289, 11.234, 9.734], [0.048, 5.687, 9.761], [0.046, 10.311, 9.86], [-1.499, 4.319, 11.144], [1.581, 4.316, 11.178], [-4.773, 9.81, 11.212], [-1.932, 9.933, 11.26], [-2.601, 6.952, 11.227], [3.955, 3.316, 12.575], [1.673, 1.905, 12.588], [1.604, 5.862, 13.457], [-0.141, 3.608, 13.476], [-0.763, 6.956, 13.237], [-3.191, 8.523, 13.496], [-3.074, 5.74, 13.456], [-0.771, 9.66, 13.763], [-5.413, 9.749, 14.13], [-3.141, 11.211, 14.383], [2.401, 3.384, 14.949], [0.458, 1.48, 15.398], [-1.604, 3.379, 15.904], [0.516, 4.93, 15.962], [0.471, 7.622, 15.754], [-1.832, 6.294, 15.79], [-1.879, 8.974, 16.14], [-4.291, 7.922, 16.19], [-1.87, 12.467, 16.669], [-3.853, 10.585, 17.177], [1.746, 2.698, 17.747], [-0.688, 1.588, 17.923], [1.628, 5.578, 18.398], [-0.673, 4.278, 18.449], [-2.92, 5.634, 18.256], [-0.714, 7.292, 18.403], [-1.387, 10.175, 18.458], [-3.357, 8.128, 18.853], [-5.62, 10.249, 19.424], [2.766, 1.082, 19.732], [2.709, 3.667, 20.528], [0.463, 2.271, 20.49], [0.387, 4.951, 20.823]]}, "structure_relaxed_in_r2scan": {"lattice_angstrom": [[4.614, 2.664, 0.0], [-6.152, 10.655, 0.0], [1.392, -0.219, 36.057]], "species": ["Au", "Au", "Zn", "Au", "Au", "Zn", "Au", "Au", "Au", "Zn", "Zn", "Au", "Au", "Au", "Si", "Si", "Si", "Si", "Si", "Si", "Si", "Si", "C", "C", "C", "C", "C", "C", "C", "C", "Si", "Si", "Si", "Si", "Si", "Si", "Si", "Si", "C", "C", "C", "C", "C", "C", "C", "C", "Si", "Si", "Si", "Si", "Si", "Si", "Si", "Si", "C", "C", "C", "C", "C", "C", "C", "C", "Si", "Si", "Si", "Si", "Si", "Si", "Si", "Si", "C", "C", "C", "C", "C", "C", "C", "C", "Si", "Si", "Si", "Si", "Si", "Si", "Si", "Si", "C", "C", "C", "C", "C", "C", "C", "C", "Si", "Si", "Si", "Si", "Si", "Si", "Si", "Si", "C", "C", "C", "C", "C", "C", "C", "C", "Si", "Si", "Si", "Si", "Si", "Si", "Si", "Si", "C", "C", "C", "C", "C", "C", "C", "C", "Si", "Si", "Si", "Si", "Si", "Si", "Si", "Si", "C", "C", "C", "C", "C", "C", "C", "C", "Si", "Si", "Si", "Si", "Si", "Si", "Si", "Si", "Au", "Au", "Au", "Au", "Au", "Au", "Zn", "Au", "Au", "Zn", "Au", "Zn", "Au", "Zn", "Au", "Au", "Au", "Au", "Zn", "Au", "Au", "Zn", "Au", "Au", "Au", "Au", "Zn", "Au", "Au", "Zn", "Au", "Au", "Au", "Au", "Zn", "Au", "Au", "Zn"], "cartesian_positions_angstrom": [[1.142, 6.767, -15.051], [-0.9, 8.819, -15.302], [-1.487, 11.354, -14.945], [-2.845, 6.912, -14.98], [-3.7, 9.766, -15.042], [3.236, 3.007, -13.894], [-0.051, 5.52, -12.786], [2.842, 5.51, -12.822], [1.008, 2.667, -12.795], [1.701, 8.034, -12.774], [-1.622, 8.097, -12.818], [0.147, 10.304, -12.781], [-2.731, 10.813, -12.708], [-5.416, 10.397, -12.737], [-0.024, 5.353, -10.397], [-1.554, 2.683, -10.435], [1.51, 2.664, -10.439], [-6.115, 10.638, -10.416], [1.531, 7.998, -10.381], [-1.54, 7.997, -10.396], [-4.597, 7.967, -10.386], [-3.067, 10.66, -10.363], [3.082, 3.544, -9.858], [-0.015, 3.564, -9.778], [1.53, 6.215, -9.758], [-3.081, 8.883, -9.749], [-1.55, 6.228, -9.741], [1.542, 0.905, -9.757], [-1.516, 11.542, -9.749], [-0.005, 8.872, -9.732], [3.077, 3.551, -7.917], [-0.008, 3.558, -7.889], [1.535, 6.217, -7.876], [-1.544, 6.221, -7.865], [-3.078, 8.88, -7.865], [1.536, 0.897, -7.872], [-1.528, 11.546, -7.865], [-0.002, 8.876, -7.859], [1.541, 4.434, -7.266], [-0.009, 1.779, -7.263], [-1.541, 4.442, -7.245], [-3.073, 12.439, -7.258], [-3.079, 7.107, -7.232], [-4.611, 9.777, -7.238], [-0.001, 7.101, -7.235], [-1.539, 9.77, -7.237], [-3.076, 12.436, -5.359], [-0.005, 1.777, -5.363], [-1.539, 9.769, -5.349], [-4.613, 9.771, -5.35], [0.0, 7.102, -5.349], [-3.077, 7.105, -5.348], [1.54, 4.436, -5.365], [-1.539, 4.44, -5.355], [-1.539, 11.547, -4.718], [1.536, 0.893, -4.722], [-0.001, 8.88, -4.714], [-3.077, 8.882, -4.714], [1.539, 6.212, -4.72], [-1.539, 6.215, -4.715], [3.076, 3.553, -4.721], [0.001, 3.552, -4.723], [-1.538, 11.543, -2.832], [1.538, 0.888, -2.832], [0.0, 8.879, -2.832], [-3.076, 8.879, -2.832], [1.538, 6.215, -2.832], [-1.538, 6.215, -2.832], [3.076, 3.552, -2.832], [0.0, 3.552, -2.832], [0.0, 10.655, -2.209], [-3.076, 10.655, -2.209], [-3.076, 5.327, -2.209], [-1.538, 7.991, -2.209], [-1.538, 2.664, -2.209], [0.0, 5.327, -2.209], [0.0, 0.0, -2.209], [1.538, 2.664, -2.209], [0.0, 10.655, -0.315], [-3.076, 10.655, -0.315], [-3.076, 5.327, -0.315], [-1.538, 7.991, -0.315], [-1.538, 2.664, -0.315], [0.0, 5.327, -0.315], [0.0, 0.0, -0.315], [1.538, 2.664, -0.315], [-1.538, 11.543, 0.315], [1.538, 0.888, 0.315], [0.0, 8.879, 0.315], [-3.076, 8.879, 0.315], [1.538, 6.215, 0.315], [-1.538, 6.215, 0.315], [3.076, 3.552, 0.315], [0.0, 3.552, 0.315], [-1.538, 11.543, 2.203], [1.538, 0.888, 2.203], [0.0, 8.879, 2.203], [-3.076, 8.879, 2.203], [1.538, 6.215, 2.203], [-1.538, 6.215, 2.203], [3.076, 3.552, 2.203], [0.0, 3.552, 2.203], [-3.076, 12.431, 2.826], [0.0, 1.776, 2.826], [-1.538, 9.767, 2.826], [-4.614, 9.767, 2.826], [0.0, 7.103, 2.826], [-3.076, 7.103, 2.826], [1.538, 4.44, 2.826], [-1.538, 4.44, 2.826], [-3.072, 12.423, 4.714], [-0.005, 1.782, 4.71], [-1.543, 9.764, 4.725], [-4.615, 9.762, 4.723], [0.003, 7.101, 4.723], [-3.073, 7.117, 4.726], [1.534, 4.439, 4.714], [-1.542, 4.447, 4.719], [-1.532, 11.529, 5.365], [1.532, 0.89, 5.322], [0.006, 8.884, 5.337], [-3.082, 8.889, 5.396], [1.543, 6.209, 5.36], [-1.54, 6.223, 5.363], [3.074, 3.547, 5.325], [-0.011, 3.564, 5.347], [0.016, 8.885, 7.206], [1.518, 0.895, 7.19], [3.071, 3.536, 7.198], [-1.54, 6.232, 7.257], [-0.018, 3.566, 7.237], [1.557, 6.197, 7.255], [-1.534, 11.531, 7.266], [-3.086, 8.912, 7.318], [1.514, 2.679, 7.791], [-1.534, 13.305, 7.814], [-3.068, 5.321, 7.848], [-1.522, 8.021, 7.852], [-1.524, 2.626, 7.871], [-0.006, 5.345, 7.896], [-3.11, 10.71, 7.898], [0.014, 10.63, 7.941], [1.317, 2.417, 9.651], [1.251, 7.831, 9.705], [-1.146, 8.133, 9.69], [-1.142, 2.286, 9.719], [4.312, 2.672, 9.699], [-3.304, 11.26, 9.725], [0.082, 5.622, 9.778], [0.065, 10.312, 9.843], [-1.515, 4.301, 11.12], [1.615, 4.251, 11.187], [-4.749, 9.835, 11.215], [-1.912, 10.034, 11.274], [-2.564, 6.965, 11.198], [3.989, 3.286, 12.616], [1.675, 1.904, 12.634], [1.589, 5.825, 13.452], [-0.181, 3.62, 13.481], [-0.778, 6.948, 13.256], [-3.172, 8.515, 13.494], [-3.075, 5.712, 13.408], [-0.762, 9.661, 13.768], [-5.388, 9.722, 14.175], [-3.123, 11.2, 14.412], [2.402, 3.378, 14.937], [0.467, 1.469, 15.386], [-1.602, 3.354, 15.897], [0.513, 4.918, 15.964], [0.467, 7.632, 15.719], [-1.835, 6.291, 15.776], [-1.877, 8.988, 16.153], [-4.284, 7.952, 16.191], [-1.902, 12.48, 16.704], [-3.886, 10.591, 17.239], [1.719, 2.697, 17.752], [-0.702, 1.571, 17.94], [1.625, 5.59, 18.389], [-0.664, 4.268, 18.425], [-2.906, 5.635, 18.239], [-0.705, 7.318, 18.348], [-1.388, 10.196, 18.446], [-3.346, 8.118, 18.85], [-5.672, 10.219, 19.466], [2.754, 1.006, 19.846], [2.719, 3.638, 20.549], [0.468, 2.238, 20.504], [0.418, 4.924, 20.792]]}}, {"contact_face": "(111)", "contact_strains_percent": [6.7, 1.1], "area_angstrom2": 73.7, "formula": "C72Au47Si80Zn17", "electron_barrier_eV": 1.61, "hole_barrier_eV": 1.52, "interface_energy_J_per_m2": 1.67, "rough_electron_barrier_at_the_opposite_face_eV": 1.61, "k_mesh": [4, 4, 1], "largest_force_eV_per_angstrom": 0.057, "relaxation_settled": true, "thickest_mixed_layer_angstrom": 0.0, "contact_atoms": 64, "contact_atoms_over_3.6_angstrom_from_the_semiconductors": 44, "structure_from_the_learned_potential": {"lattice_angstrom": [[6.152, 5.327, 0.0], [-4.614, 7.991, 0.0], [2.594, -1.389, 37.329]], "species": ["Au", "Au", "Au", "Au", "Au", "Zn", "Zn", "Zn", "Zn", "Au", "Zn", "Au", "Au", "Au", "Au", "Au", "Au", "Si", "Si", "Si", "Si", "Si", "Si", "Si", "Si", "Si", "C", "C", "C", "C", "C", "C", "C", "C", "C", "Si", "Si", "Si", "Si", "Si", "Si", "Si", "Si", "Si", "C", "C", "C", "C", "C", "C", "C", "C", "C", "Si", "Si", "Si", "Si", "Si", "Si", "Si", "Si", "Si", "C", "C", "C", "C", "C", "C", "C", "C", "C", "Si", "Si", "Si", "Si", "Si", "Si", "Si", "Si", "Si", "C", "C", "C", "C", "C", "C", "C", "C", "C", "Si", "Si", "Si", "Si", "Si", "Si", "Si", "Si", "Si", "C", "C", "C", "C", "C", "C", "C", "C", "C", "Si", "Si", "Si", "Si", "Si", "Si", "Si", "Si", "Si", "C", "C", "C", "C", "C", "C", "C", "C", "C", "Si", "Si", "Si", "Si", "Si", "Si", "Si", "Si", "Si", "C", "C", "C", "C", "C", "C", "C", "C", "C", "Si", "Si", "Si", "Si", "Si", "Si", "Si", "Si", "Si", "C", "C", "C", "C", "C", "C", "C", "C", "C", "Si", "Si", "Si", "Si", "Si", "Si", "Si", "Si", "Au", "Au", "Au", "Au", "Zn", "Zn", "Au", "Au", "Au", "Zn", "Zn", "Au", "Au", "Au", "Au", "Au", "Au", "Au", "Au", "Au", "Zn", "Zn", "Au", "Au", "Zn", "Zn", "Au", "Au", "Au", "Au", "Au", "Au", "Au", "Au", "Au", "Au", "Zn", "Zn", "Au", "Au", "Zn", "Zn", "Au", "Au", "Au", "Au", "Au"], "cartesian_positions_angstrom": [[3.841, 8.666, -15.454], [0.622, 3.272, -15.282], [0.948, 6.139, -15.123], [-1.947, 6.114, -14.776], [0.894, 9.062, -14.881], [-2.147, 9.158, -14.567], [0.958, 11.88, -14.61], [-0.851, 1.27, -14.084], [0.153, 5.227, -12.848], [3.058, 5.361, -12.95], [1.868, 7.681, -12.861], [-0.469, 10.646, -12.808], [-3.754, 7.868, -12.775], [2.421, 10.36, -12.765], [-1.672, 3.191, -12.731], [-0.811, 7.759, -12.754], [1.307, 2.789, -12.727], [3.069, 5.337, -10.474], [-4.562, 7.992, -10.437], [-0.002, 5.316, -10.404], [3.038, 10.628, -10.404], [-1.5, 7.974, -10.404], [1.544, 7.984, -10.404], [-1.533, 2.707, -10.375], [-0.029, 10.665, -10.394], [1.536, 2.68, -10.355], [4.634, 6.22, -9.851], [-1.56, 6.195, -9.789], [1.519, 11.552, -9.776], [1.538, 6.209, -9.776], [-3.04, 8.88, -9.765], [0.014, 8.889, -9.759], [3.071, 3.58, -9.758], [3.068, 8.872, -9.728], [0.001, 3.557, -9.72], [4.619, 6.216, -7.908], [-1.544, 6.21, -7.882], [1.54, 6.214, -7.884], [1.535, 11.547, -7.875], [-3.066, 8.88, -7.869], [3.075, 3.566, -7.868], [0.003, 8.885, -7.868], [3.072, 8.881, -7.854], [-0.0, 3.556, -7.849], [3.082, 7.098, -7.264], [0.0, 1.77, -7.262], [-0.003, 7.102, -7.265], [4.615, 4.45, -7.262], [-3.076, 7.104, -7.257], [-1.535, 9.777, -7.252], [1.536, 9.774, -7.245], [-1.541, 4.443, -7.242], [1.538, 4.445, -7.243], [4.615, 4.445, -5.357], [-0.001, 1.774, -5.357], [1.539, 4.444, -5.349], [1.537, 9.771, -5.35], [-3.074, 7.104, -5.355], [-1.537, 9.77, -5.353], [3.079, 7.101, -5.358], [-1.539, 4.442, -5.348], [-0.001, 7.104, -5.359], [1.538, 11.547, -4.724], [-3.076, 8.88, -4.726], [3.078, 3.554, -4.723], [3.075, 8.878, -4.724], [-1.537, 6.217, -4.722], [-0.0, 8.879, -4.724], [4.615, 6.217, -4.723], [0.001, 3.551, -4.724], [1.538, 6.219, -4.724], [1.538, 11.543, -2.832], [-3.076, 8.879, -2.832], [3.076, 3.552, -2.832], [3.076, 8.879, -2.832], [-1.538, 6.215, -2.832], [0.0, 8.879, -2.832], [4.614, 6.215, -2.832], [0.0, 3.552, -2.832], [1.538, 6.215, -2.832], [-3.076, 5.327, -2.209], [-1.538, 7.991, -2.209], [0.0, 10.655, -2.209], [-1.538, 2.664, -2.209], [0.0, 5.327, -2.209], [1.538, 7.991, -2.209], [0.0, 0.0, -2.209], [1.538, 2.664, -2.209], [3.076, 5.327, -2.209], [-3.076, 5.327, -0.315], [-1.538, 7.991, -0.315], [0.0, 10.655, -0.315], [-1.538, 2.664, -0.315], [0.0, 5.327, -0.315], [1.538, 7.991, -0.315], [0.0, 0.0, -0.315], [1.538, 2.664, -0.315], [3.076, 5.327, -0.315], [1.538, 11.543, 0.315], [-3.076, 8.879, 0.315], [3.076, 3.552, 0.315], [3.076, 8.879, 0.315], [-1.538, 6.215, 0.315], [0.0, 8.879, 0.315], [4.614, 6.215, 0.315], [0.0, 3.552, 0.315], [1.538, 6.215, 0.315], [1.538, 11.543, 2.203], [-3.076, 8.879, 2.203], [3.076, 3.552, 2.203], [3.076, 8.879, 2.203], [-1.538, 6.215, 2.203], [0.0, 8.879, 2.203], [4.614, 6.215, 2.203], [0.0, 3.552, 2.203], [1.538, 6.215, 2.203], [4.614, 4.44, 2.826], [0.0, 1.776, 2.826], [1.538, 4.44, 2.826], [1.538, 9.767, 2.826], [-3.076, 7.103, 2.826], [-1.538, 9.767, 2.826], [3.076, 7.103, 2.826], [-1.538, 4.44, 2.826], [0.0, 7.103, 2.826], [4.623, 4.441, 4.732], [-0.011, 1.772, 4.71], [1.543, 4.445, 4.704], [1.534, 9.77, 4.736], [-3.08, 7.091, 4.73], [-1.532, 9.76, 4.711], [3.077, 7.106, 4.73], [-1.549, 4.445, 4.717], [0.002, 7.101, 4.732], [1.537, 11.541, 5.416], [-3.083, 8.875, 5.315], [3.08, 3.549, 5.324], [3.072, 8.887, 5.362], [-1.541, 6.213, 5.382], [-0.001, 8.877, 5.365], [4.612, 6.212, 5.386], [-0.002, 3.556, 5.298], [1.546, 6.208, 5.351], [-0.005, 3.56, 7.155], [-3.084, 8.885, 7.178], [3.07, 3.546, 7.194], [1.555, 6.222, 7.25], [3.056, 8.87, 7.266], [0.023, 8.861, 7.272], [-1.534, 6.217, 7.292], [4.606, 6.214, 7.302], [1.533, 11.543, 7.355], [1.518, 2.672, 7.764], [-1.521, 2.69, 7.823], [1.547, 7.968, 7.853], [-1.555, 8.018, 7.845], [0.023, 5.31, 7.835], [-0.04, 10.64, 7.897], [3.071, 5.287, 7.9], [0.016, 0.028, 7.91], [-3.063, 5.323, 7.957], [-1.364, 3.078, 9.654], [-1.807, 8.376, 9.682], [1.395, 2.651, 9.672], [0.312, 5.012, 9.682], [-0.555, 10.628, 9.734], [0.343, 0.424, 9.754], [2.844, 4.898, 9.794], [-2.815, 5.019, 9.836], [1.52, 7.681, 10.021], [4.43, 6.501, 11.022], [-1.102, 6.49, 11.036], [1.357, 10.256, 11.258], [-4.267, 7.349, 11.995], [-1.011, 9.336, 12.171], [1.116, 2.479, 12.179], [2.853, 4.718, 12.391], [0.876, 7.588, 12.769], [0.235, 4.992, 12.783], [3.428, 8.072, 12.834], [-2.646, 5.386, 13.128], [5.084, 6.086, 13.736], [0.295, 11.105, 13.752], [-2.667, 8.291, 13.884], [-0.784, 3.433, 14.61], [2.333, 6.132, 14.828], [2.142, 3.208, 14.691], [-0.717, 6.403, 14.934], [2.123, 9.095, 14.964], [-0.615, 9.177, 15.425], [-3.793, 6.463, 15.499], [4.405, 4.604, 16.121], [0.384, 1.241, 16.117], [3.934, 7.36, 16.578], [0.759, 4.644, 16.556], [-2.116, 4.76, 16.883], [0.944, 7.484, 16.948], [2.621, 2.688, 17.337], [-2.076, 7.692, 17.251], [1.004, 10.358, 17.437], [2.834, 5.454, 18.322], [-0.228, 2.736, 18.405], [1.372, 13.028, 18.54], [2.823, 8.419, 18.841], [-0.274, 5.755, 18.763], [-3.113, 5.764, 19.283], [-0.051, 8.506, 19.256], [-2.661, 9.194, 19.618], [-0.493, 11.228, 19.736], [1.523, 3.894, 20.194], [4.463, 6.502, 20.21], [1.58, 6.653, 20.651], [-1.382, 4.066, 20.655], [1.61, 12.456, 21.423], [1.452, 9.667, 21.286], [-1.535, 7.018, 21.119]]}, "structure_relaxed_in_r2scan": {"lattice_angstrom": [[6.152, 5.327, 0.0], [-4.614, 7.991, 0.0], [2.616, -1.306, 37.181]], "species": ["Au", "Au", "Au", "Au", "Au", "Zn", "Zn", "Zn", "Zn", "Au", "Zn", "Au", "Au", "Au", "Au", "Au", "Au", "Si", "Si", "Si", "Si", "Si", "Si", "Si", "Si", "Si", "C", "C", "C", "C", "C", "C", "C", "C", "C", "Si", "Si", "Si", "Si", "Si", "Si", "Si", "Si", "Si", "C", "C", "C", "C", "C", "C", "C", "C", "C", "Si", "Si", "Si", "Si", "Si", "Si", "Si", "Si", "Si", "C", "C", "C", "C", "C", "C", "C", "C", "C", "Si", "Si", "Si", "Si", "Si", "Si", "Si", "Si", "Si", "C", "C", "C", "C", "C", "C", "C", "C", "C", "Si", "Si", "Si", "Si", "Si", "Si", "Si", "Si", "Si", "C", "C", "C", "C", "C", "C", "C", "C", "C", "Si", "Si", "Si", "Si", "Si", "Si", "Si", "Si", "Si", "C", "C", "C", "C", "C", "C", "C", "C", "C", "Si", "Si", "Si", "Si", "Si", "Si", "Si", "Si", "Si", "C", "C", "C", "C", "C", "C", "C", "C", "C", "Si", "Si", "Si", "Si", "Si", "Si", "Si", "Si", "Si", "C", "C", "C", "C", "C", "C", "C", "C", "C", "Si", "Si", "Si", "Si", "Si", "Si", "Si", "Si", "Au", "Au", "Au", "Au", "Zn", "Zn", "Au", "Au", "Au", "Zn", "Zn", "Au", "Au", "Au", "Au", "Au", "Au", "Au", "Au", "Au", "Zn", "Zn", "Au", "Au", "Zn", "Zn", "Au", "Au", "Au", "Au", "Au", "Au", "Au", "Au", "Au", "Au", "Zn", "Zn", "Au", "Au", "Zn", "Zn", "Au", "Au", "Au", "Au", "Au"], "cartesian_positions_angstrom": [[3.676, 8.464, -15.489], [0.563, 3.297, -15.258], [1.048, 6.18, -15.042], [-1.724, 5.732, -14.659], [0.835, 9.079, -14.843], [-2.203, 9.168, -14.52], [0.75, 11.935, -14.569], [-0.972, 1.388, -14.053], [0.234, 5.257, -12.779], [3.043, 5.336, -12.906], [1.877, 7.72, -12.813], [-0.501, 10.575, -12.76], [-3.927, 7.949, -12.78], [2.364, 10.459, -12.771], [-1.652, 3.381, -12.7], [-0.964, 7.674, -12.762], [1.29, 2.797, -12.71], [3.081, 5.332, -10.461], [-4.566, 7.99, -10.429], [0.006, 5.315, -10.381], [3.043, 10.631, -10.419], [-1.503, 7.975, -10.408], [1.559, 7.977, -10.391], [-1.529, 2.707, -10.387], [-0.014, 10.665, -10.382], [1.549, 2.676, -10.353], [4.638, 6.228, -9.846], [-1.557, 6.197, -9.794], [1.527, 11.553, -9.768], [1.55, 6.205, -9.761], [-3.034, 8.878, -9.769], [0.022, 8.883, -9.773], [3.08, 3.576, -9.748], [3.076, 8.878, -9.73], [0.011, 3.55, -9.717], [4.626, 6.22, -7.908], [-1.544, 6.208, -7.885], [1.546, 6.21, -7.876], [1.537, 11.549, -7.873], [-3.056, 8.879, -7.873], [3.08, 3.566, -7.864], [0.011, 8.884, -7.874], [3.079, 8.88, -7.857], [0.007, 3.552, -7.847], [3.086, 7.099, -7.256], [0.009, 1.768, -7.255], [0.0, 7.101, -7.263], [4.619, 4.452, -7.254], [-3.072, 7.104, -7.253], [-1.526, 9.774, -7.248], [1.541, 9.773, -7.243], [-1.535, 4.441, -7.238], [1.542, 4.442, -7.233], [4.617, 4.446, -5.355], [0.003, 1.772, -5.355], [1.541, 4.442, -5.346], [1.539, 9.769, -5.35], [-3.073, 7.103, -5.355], [-1.533, 9.77, -5.353], [3.082, 7.101, -5.357], [-1.536, 4.442, -5.348], [0.001, 7.103, -5.359], [1.54, 11.545, -4.722], [-3.072, 8.879, -4.723], [3.081, 3.554, -4.721], [3.077, 8.878, -4.722], [-1.535, 6.217, -4.721], [0.002, 8.878, -4.723], [4.617, 6.217, -4.72], [0.002, 3.55, -4.721], [1.54, 6.218, -4.723], [1.538, 11.543, -2.832], [-3.076, 8.879, -2.832], [3.076, 3.552, -2.832], [3.076, 8.879, -2.832], [-1.538, 6.215, -2.832], [0.0, 8.879, -2.832], [4.614, 6.215, -2.832], [0.0, 3.552, -2.832], [1.538, 6.215, -2.832], [-3.076, 5.327, -2.209], [-1.538, 7.991, -2.209], [0.0, 10.655, -2.209], [-1.538, 2.664, -2.209], [0.0, 5.327, -2.209], [1.538, 7.991, -2.209], [0.0, 0.0, -2.209], [1.538, 2.664, -2.209], [3.076, 5.327, -2.209], [-3.076, 5.327, -0.315], [-1.538, 7.991, -0.315], [0.0, 10.655, -0.315], [-1.538, 2.664, -0.315], [0.0, 5.327, -0.315], [1.538, 7.991, -0.315], [0.0, 0.0, -0.315], [1.538, 2.664, -0.315], [3.076, 5.327, -0.315], [1.538, 11.543, 0.315], [-3.076, 8.879, 0.315], [3.076, 3.552, 0.315], [3.076, 8.879, 0.315], [-1.538, 6.215, 0.315], [0.0, 8.879, 0.315], [4.614, 6.215, 0.315], [0.0, 3.552, 0.315], [1.538, 6.215, 0.315], [1.538, 11.543, 2.203], [-3.076, 8.879, 2.203], [3.076, 3.552, 2.203], [3.076, 8.879, 2.203], [-1.538, 6.215, 2.203], [0.0, 8.879, 2.203], [4.614, 6.215, 2.203], [0.0, 3.552, 2.203], [1.538, 6.215, 2.203], [4.614, 4.44, 2.826], [0.0, 1.776, 2.826], [1.538, 4.44, 2.826], [1.538, 9.767, 2.826], [-3.076, 7.103, 2.826], [-1.538, 9.767, 2.826], [3.076, 7.103, 2.826], [-1.538, 4.44, 2.826], [0.0, 7.103, 2.826], [4.622, 4.442, 4.735], [-0.013, 1.772, 4.711], [1.539, 4.444, 4.704], [1.534, 9.773, 4.736], [-3.08, 7.092, 4.732], [-1.533, 9.762, 4.711], [3.074, 7.106, 4.731], [-1.548, 4.447, 4.719], [0.0, 7.102, 4.731], [1.537, 11.544, 5.415], [-3.083, 8.878, 5.316], [3.076, 3.549, 5.324], [3.071, 8.889, 5.363], [-1.541, 6.215, 5.38], [0.0, 8.88, 5.359], [4.608, 6.214, 5.385], [-0.003, 3.554, 5.304], [1.542, 6.209, 5.349], [-0.009, 3.557, 7.161], [-3.086, 8.888, 7.176], [3.066, 3.549, 7.191], [1.546, 6.221, 7.246], [3.056, 8.876, 7.267], [0.016, 8.867, 7.262], [-1.537, 6.22, 7.29], [4.601, 6.218, 7.302], [1.532, 11.548, 7.354], [1.516, 2.67, 7.778], [-1.527, 2.69, 7.83], [1.541, 7.97, 7.851], [-1.555, 8.02, 7.836], [0.015, 5.309, 7.836], [-0.043, 10.647, 7.891], [3.06, 5.29, 7.891], [0.012, 0.035, 7.911], [-3.064, 5.331, 7.962], [-1.4, 3.082, 9.666], [-1.809, 8.373, 9.667], [1.431, 2.687, 9.699], [0.288, 5.007, 9.687], [-0.523, 10.612, 9.73], [0.355, 0.391, 9.75], [2.818, 4.945, 9.781], [-2.807, 5.029, 9.845], [1.45, 7.696, 10.0], [4.391, 6.495, 11.001], [-1.092, 6.529, 11.042], [1.364, 10.268, 11.25], [-4.256, 7.381, 11.991], [-0.961, 9.28, 12.257], [1.161, 2.458, 12.21], [2.901, 4.681, 12.413], [0.944, 7.543, 12.771], [0.256, 4.953, 12.696], [3.5, 8.071, 12.88], [-2.695, 5.428, 13.133], [5.156, 6.095, 13.728], [0.346, 11.109, 13.76], [-2.672, 8.288, 13.948], [-0.729, 3.448, 14.575], [2.397, 6.125, 14.824], [2.197, 3.19, 14.691], [-0.672, 6.373, 14.845], [2.109, 9.075, 14.937], [-0.6, 9.224, 15.449], [-3.81, 6.471, 15.541], [4.433, 4.606, 16.118], [0.387, 1.272, 16.141], [3.983, 7.364, 16.549], [0.736, 4.619, 16.526], [-2.102, 4.76, 16.799], [0.928, 7.485, 16.889], [2.607, 2.744, 17.345], [-2.033, 7.729, 17.17], [1.088, 10.343, 17.451], [2.752, 5.484, 18.198], [-0.294, 2.708, 18.44], [1.425, 12.999, 18.497], [2.867, 8.376, 18.803], [-0.328, 5.793, 18.704], [-3.053, 5.746, 19.244], [-0.089, 8.483, 19.149], [-2.652, 9.185, 19.545], [-0.491, 11.28, 19.644], [1.536, 3.882, 20.042], [4.362, 6.443, 20.062], [1.546, 6.562, 20.654], [-1.28, 4.177, 20.697], [1.647, 12.341, 21.344], [1.433, 9.587, 21.049], [-1.516, 7.064, 21.124]]}}], "notes_on_the_results": {"notes": ["at hole barriers under 0.48 eV the Fermi level is inside r²SCAN's own valence band, whose holes may hold the barrier up", "the search could add or remove atoms at the chemical potentials given, as if from a reservoir, and the interface energy includes what that gained; had the two crystals been their only source, with pure elements left over, the same cells would give 1.89 J/m², or less if those elements reacted in turn"]}, "run_times": ["structure search with the learned potential PET-MAD, 3 runs (143 to 216 atoms): 1,020 to 1,492 s each on 16 vCPUs (AMD EPYC).", "r²SCAN relaxation in our DFT code, 3 runs (143 to 216 atoms): 178 to 470 s each on 16 vCPUs (Intel Xeon).", "r²SCAN single point in our DFT code (143 atoms): 535 s on 16 vCPUs (Intel Xeon).", "r²SCAN single point in our DFT code, 2 runs (188 to 216 atoms): 356 to 441 s each on 16 vCPUs (Intel Xeon)."]}